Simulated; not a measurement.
{"formula": "Sr2Ti2SbAsOF2", "space_group": "I4mm", "property": "Mössbauer parameters", "of": {"nucleus": "121Sb"}, "method": {"name": "r²SCAN", "program": "dft", "known_error": "In our tests its isomer shifts missed 16 measured ones by 0.5 mm/s on average, and its quadrupole couplings missed 83 measured ones of various elements, three of them Sb's, by 10% in the median."}, "notes": ["The parameters are for atoms at rest. Velocities are for the γ ray of 37.13 keV. The coupling is eQVzz, for the ground level's tabulated quadrupole moment Q of −543 mb (Stone, IAEA, INDC(NDS)-0833, 2021).", "The hyperfine field rests on the calculated magnetic order, leaves out its orbital and dipolar parts, and isn't given as a value. At Sb in Pd₂MnSb it was 15% too large (Phys. Rev. C 13, OSTI 7362589).", "The isomer shift is against InSb, from the density at the nucleus by a straight line that is fitted to the measured shifts of 16 sites. In our tests that line put InSb itself at +0.47 mm/s, and not at zero. How well it ranks similar crystals hasn't been tested.", "Spin–orbit coupling is left out, which can move the gradients at and beside Sb. In our tests it moved some heavy elements' by next to nothing, and Bi's in Bi₂Se₃ by over half.", "The gradients are those of the magnetic state, whose order, uneven filling of the orbitals or slight distortion can give a site a gradient or an asymmetry that the structure's symmetry forbids.", "A range runs over a site's atoms, which the magnetic state makes differ.", "The remaining notes are on the crystal's structure and ground state.", "r²SCAN can choose the wrong magnetic order, or give one to a crystal that really has none."], "caution": "The crystal's structure or ground state is in some doubt; see the notes after the results.", "values": {"sites": {"Sb": {"isomer_shift_mm_per_s": {"from": 1.1, "to": 1.14}, "quadrupole_coupling_mm_per_s": {"from": 3.69, "to": 4.26}, "Vzz_1e21_V_per_m2": {"from": -9.72, "to": -8.42}, "asymmetry": 0.01, "Vzz_axis": "along c", "contact_hyperfine_field_T": null}}}, "structure": {"cell": {"a": 4.087, "c": 20.195}, "sites": [["Sr", "2a", 0, 0, 0], ["Sr", "2a", 0, 0, 0.3612], ["Ti", "4b", 0, 0.5, 0.1655], ["Sb", "2a", 0, 0, 0.766], ["As", "2a", 0, 0, 0.5784], ["O", "2a", 0, 0, 0.1615], ["F", "4b", 0, 0.5, 0.4287]], "relaxed_in": "r²SCAN", "starting_structure": "a calculated one from the Open Quantum Materials Database"}, "ground_state": {"method": "r²SCAN", "program": "dft", "energy_above_hull_meV_per_atom": 0, "magnetic_order": "antiferromagnetic"}, "notes_on_the_results": {"notes": ["At Sb the calculation gives a contact hyperfine field of size 0.0 to 5.0 T.", "By Löwdin's projections, Sb's valence shell holds 1.55 s and 3.94 p electrons, of which the p orbital along the axis of Vzz holds 1.35 electrons, and the two across it 1.29 each on average. These counts move charge from anions to cations, so they compare only between sites with like neighbours, and to about 0.03 electron. In our tests an imbalance of under 0.2 electron followed the gradient poorly. In a few test crystals an s electron was worth about −19 mm/s of shift, and a p electron +1.", "The remaining notes are on the crystal's structure and ground state.", "In its magnetic order, a distortion shifts atoms by up to 0.03 Å, which is averaged out in the structure that is given.", "The ground state's band edges weren't searched for again with spin–orbit coupling, so its gap with that may be too wide.", "Without a U, the gap in r²SCAN of a compound with moments on an open d shell can be several times too narrow."]}, "run_times": {"this_property": ["r²SCAN single point with electric field gradients (36 atoms, 98 k-points, spin-polarised): 2.5 min on 16 vCPUs (AMD EPYC).", "r²SCAN single point (36 atoms, 98 k-points, spin-polarised): 3.2 min on 16 vCPUs (AMD EPYC).", "Together these used 91 vCPU-minutes."]}}